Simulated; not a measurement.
{"formula": "Na2S", "space_group": "Pnma", "property": "electronic permittivity and Born charges", "method": {"name": "HSE06 perturbation theory, with the ions held, on the structure from r²SCAN", "program": "dft", "known_error": "In our tests of HSE06 on 19 crystals without moments, the electronic permittivity was typically 2% from the measured one, and at worst 35% too low."}, "notes": ["The indices and the reflectance, at normal incidence, hold well below the gap and above the vibrations, and the polarisability is by Clausius and Mossotti's relation. A single permittivity is a mean over directions, and the single index and the reflectance follow from the mean electronic permittivity. The principal indices are listed lowest first, and the birefringence is their spread.", "Tensors have x along a and y in the plane of a and b, and a Born tensor is that of the atom at its site's listed position, with a row for each direction of the field. An element's sites are numbered in the structure's order.", "The structure's stability wasn't tested in HSE06.", "The remaining notes are on the crystal's structure and ground state.", "A real form can lie above another if it is made at high pressure or temperature. DFT can also misrank two forms, as r²SCAN puts rutile above anatase, and hcp Co above bcc.", "The gap in r²SCAN is typically 20 to 30% too narrow, by our tests."], "structure": {"cell": {"a": 7.097, "b": 4.29, "c": 8.327}, "sites": [["Na", "4c", 0.0233, 0.25, 0.1688], ["Na", "4c", 0.1454, 0.25, 0.5723], ["S", "4c", 0.2536, 0.25, 0.8868]], "relaxed_in": "r²SCAN", "starting_structure": "a calculated one from the Materials Project"}, "values": {"electronic_permittivity": 3.53, "refractive_index": 1.88, "principal_refractive_indices": [1.875, 1.876, 1.882], "birefringence": 0.007, "reflectance_below_the_gap": 0.093, "electronic_polarisability_Å3_per_formula_unit": 6.92, "electronic_permittivity_tensor": [[3.54, 0, 0], [0, 3.52, 0], [0, 0, 3.52]], "born_charges_e": [{"site": "Na1", "mean": 1.12, "tensor": [[1.11, 0, 0.04], [0, 1.17, 0], [0.05, 0, 1.09]]}, {"site": "Na2", "mean": 0.94, "tensor": [[0.96, 0, -0.02], [0, 0.9, 0], [-0.02, 0, 0.97]]}, {"site": "S", "mean": -2.06, "tensor": [[-2.07, 0, 0], [0, -2.07, 0], [-0.03, 0, -2.05]]}]}, "ground_state": {"method": "r²SCAN", "program": "dft", "energy_above_hull_meV_per_atom": 35, "magnetic_order": "none"}, "notes_on_the_results": {"notes": ["The remaining notes are on the crystal's structure and ground state.", "The crystal lies 35 meV per atom above another structure of this formula, a measured one (COD 4344366) in space group Fm-3m."]}, "run_times": {"this_property": ["HSE06 single point (12 atoms, 24 k-points): 18 s on 16 vCPUs (Intel Xeon).", "HSE06 DFPT permittivity and Born charges with their ground state (12 atoms, 24 k-points, further k-points of its own for the field's response): 92 s on 16 vCPUs (Intel Xeon).", "Together these used 29 vCPU-minutes."]}}